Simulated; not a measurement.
{"formula": "Gd3NSe3", "space_group": "Pnma", "property": "band gap", "method": {"name": "HSE06, without phonons or spin–orbit coupling", "program": "dft", "known_error": "In our tests on 150 semiconductors to which it gave 1 to 4 eV, HSE06 missed the measured gap by 0.3 eV on average, and was up to about 1 eV too narrow in ionic ones."}, "notes": ["HSE06 with spin–orbit coupling isn't set up here for magnets.", "The remaining notes are on the crystal's structure and ground state.", "r²SCAN can choose the wrong magnetic order, or give one to a crystal that really has none."], "caution": "The crystal's structure or ground state is in some doubt; see the notes after the results.", "structure": {"cell": {"a": 12.657, "b": 4, "c": 13.221}, "sites": [["Gd", "4c", 0.0433, 0.25, 0.1512], ["Gd", "4c", 0.0642, 0.25, 0.6326], ["Gd", "4c", 0.2041, 0.25, 0.8587], ["N", "4c", 0.0375, 0.25, 0.7963], ["Se", "4c", 0.096, 0.25, 0.3958], ["Se", "4c", 0.2768, 0.25, 0.1878], ["Se", "4c", 0.3708, 0.25, 0.4944]], "relaxed_in": "r²SCAN", "starting_structure": "a calculated one from the Materials Project"}, "values": {"band_gap_eV": 1.86, "gap_type": "direct", "valence_top_at": "Γ", "conduction_bottom_at": "Γ", "least_direct_gap_eV": 1.86, "band_gap_with_spin_orbit_eV": null}, "ground_state": {"method": "r²SCAN", "program": "dft", "energy_above_hull_meV_per_atom": 0, "band_gap_eV": 1.45, "magnetic_order": "ferrimagnetic", "kind_of_order_is_decided_in_this_method": false}, "notes_on_the_results": {"notes": ["Both edges belong to the majority spin.", "The remaining notes are on the crystal's structure and ground state.", "Learned potentials relaxed some other structures of this formula and put them higher, and DFT didn't calculate them, so one may still be lower.", "The magnetic order is undecided, since the lowest states are too close to rank with confidence.", "The gap depends on the order: in r²SCAN and on the same k-points, another state, with opposed spins and no net moment, has a gap that is 0.07 eV wider."]}, "run_times": {"this_property": ["HSE06 single point with band energies (28 atoms, 12 k-points, bands at 2 k-points, spin-polarised): 70 s on 32 vCPUs (AMD EPYC).", "PBEsol+U single point (28 atoms, 4 k-points, spin-polarised): 12 s on 4 vCPUs (Intel Xeon 6975P-C).", "HSE06 single point (28 atoms, 12 k-points, spin-polarised): 63 s on 32 vCPUs (AMD EPYC).", "Together these used 72 vCPU-minutes."]}}